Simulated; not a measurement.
{"formula": "Ca2TaWN5", "space_group": "Cmc2_1", "property": "band gap", "method": {"name": "HSE06, without phonons or spin–orbit coupling, but for the values that name the coupling", "program": "dft", "known_error": "In our tests on 150 semiconductors to which it gave 1 to 4 eV, HSE06 missed the measured gap by 0.3 eV on average, and was up to about 1 eV too narrow in ionic ones."}, "notes": ["HSE06's band edges were sought on its k-mesh, at points where the ground state's bands lie at or near their edges, and where its own levels pointed to a narrower gap. So a place that symmetry doesn't fix is usually taken from those bands, and is only rough.", "The change that spin–orbit coupling makes to the gap is from HSE06 made self-consistent with it.", "Coordinates of k are in the reciprocal axes of the conventional cell."], "structure": {"cell": {"a": 3.286, "b": 13.36, "c": 10.987}, "sites": [["Ca", "4a", 0, 0.0917, 0], ["Ca", "4a", 0, 0.1481, 0.3468], ["Ta", "4a", 0, 0.2284, 0.6222], ["W", "4a", 0, 0.4517, 0.2266], ["N", "4a", 0, 0.0478, 0.6367], ["N", "4a", 0, 0.2754, 0.0108], ["N", "4a", 0, 0.3138, 0.2584], ["N", "4a", 0, 0.3655, 0.6622], ["N", "4a", 0, 0.4941, 0.8765]], "relaxed_in": "r²SCAN", "starting_structure": "a calculated one from the Alexandria database"}, "values": {"band_gap_eV": 2.59, "gap_type": "indirect", "valence_top_at": "near k = (0.2, 0.83, 0)", "conduction_bottom_at": "near k = (0.17, 0, 0)", "least_direct_gap_eV": 2.73, "least_direct_gap_at": "near k = (0.18, 0.44, 0)", "band_gap_with_spin_orbit_eV": 2.57, "least_direct_gap_with_spin_orbit_eV": 2.71}, "ground_state": {"method": "r²SCAN", "program": "dft", "energy_above_hull_meV_per_atom": 62, "band_gap_eV": 1.92, "band_gap_with_spin_orbit_eV": 1.9, "magnetic_order": "none"}, "run_times": {"this_property": ["HSE06 single point with band energies, 2 runs (18 atoms): 28 s (20 k-points, bands at 3 k-points) and 66 s (81 k-points, bands at 8 k-points) on 16 vCPUs (AMD EPYC).", "HSE06+SOC single point with band energies (18 atoms, 20 k-points, bands at 3 k-points): 3.0 min on 16 vCPUs (AMD EPYC).", "Together these used 74 vCPU-minutes."]}}